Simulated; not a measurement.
{"formula": "Na2PaSe3", "space_group": "C2/m", "property": "refractive index and optical absorption", "method": {"name": "r²SCAN+rVV10 by independent particles, moved to HSE06's gap, without excitons, local fields, phonons or spin–orbit coupling", "program": "dft", "known_error": "We have no test on magnets, and in our tests on 54 other crystals with direct gaps over 1.2 eV, it missed the refractive index measured below the gap by 3% on average."}, "notes": ["Spin–orbit coupling, which is left out, splits a partly filled f shell, and may change the gap and this spectrum markedly.", "The onsets share the error of HSE06's gap. We have no test on such magnets, and in our tests on four magnetic dioxides of actinides HSE06 missed the measured gap by 0.3 eV on average.", "Coordinates of k are in the reciprocal axes of the conventional cell.", "The remaining notes are on the crystal's structure and ground state.", "Few compounds of Pa have been made, so a missing competing phase is likelier than usual.", "A partly filled 5f shell has several states in r²SCAN, and a calculation can end in one that is up to 0.1 eV per atom above the lowest, with another gap and another ranking of the magnetic orders.", "r²SCAN puts the filled 5f levels of protactinium too high and the empty ones too low, so the real gap may be much wider than r²SCAN's.", "With spin–orbit coupling a gap in r²SCAN+rVV10 is usually too narrow, so it needn't be nearer the real one than the gap without.", "r²SCAN+rVV10 can choose the wrong magnetic order, or give one to a crystal that really has none."], "caution": "Some of these results are doubtful; see the notes after them.", "structure": {"cell": {"a": 7.296, "b": 12.63, "c": 7.243, "beta": 109.69}, "sites": [["Na", "2a", 0, 0, 0], ["Na", "2d", 0, 0.5, 0.5], ["Na", "4g", 0, 0.339, 0], ["Pa", "4h", 0, 0.1673, 0.5], ["Se", "4i", 0.2297, 0, 0.7371], ["Se", "8j", 0.246, 0.1748, 0.264]], "relaxed_in": "r²SCAN+rVV10", "starting_structure": "a calculated one from the Open Quantum Materials Database"}, "values": {"refractive_index_at_long_wavelengths": 2.23, "electronic_permittivity": 4.99, "refractive_index_at_589_nm": 2.35, "refractive_index_at_589_nm_by_polarisation": {"perpendicular to the ab plane": 2.27, "along b": 2.39, "along a": 2.4}, "birefringence_at_long_wavelengths": 0.105, "birefringence_at_589_nm": 0.13, "abbe_number": null, "onset_of_direct_absorption_at_1_per_μm_eV": 2.32, "onset_above_band_gap_eV": 0.0, "onset_of_direct_absorption_at_10_per_μm_eV": 4.32, "direct_absorption_at_589_nm_per_μm": 0, "efficiency_of_an_ideal_solar_cell_0.5_μm_thick_by_direct_absorption_percent": 11.3}, "ground_state": {"method": "r²SCAN+rVV10", "program": "dft", "energy_above_hull_meV_per_atom": 0, "magnetic_order": "antiferromagnetic"}, "notes_on_the_results": {"notes": ["Every transition is moved up by 1.42 eV, which makes the least direct gap 2.31 eV, as in HSE06. That is also its band gap.", "The transition across r²SCAN+rVV10's least direct gap, at the zone-boundary point k = (0, 1, 0), is forbidden or nearly so: its Kane energy 2|p|²/m is under 0.01 eV. The first transition at that point whose mean Kane energy is 1 eV or more lies 2.41 eV higher.", "The polarisations' onsets lie close together: their spread, from where one reaches 1 per μm to where all do, is 0.01 eV.", "Up to 9 eV, the mean ε₂, smoothed by 0.1 eV, has peaks of 0.42 at 3.0 eV, 6.9 at 6.0 eV, 5.6 at 6.9 eV and 7.1 at 8.3 eV.", "The mean index rises by 0.0901 from 656 to 486 nm, for an Abbe number of 15.0, which doesn't count, since the crystal absorbs at or near those wavelengths.", "Sunlight (AM1.5G) offers 8.8 mA/cm² above the band gap of 2.31 eV, of which a film 500 nm thick on a mirror, with no reflection at its front, absorbs 6.1. With only the radiative loss of a perfect absorber with that gap, a film's efficiency would be 11.3%. That is as uncertain as the absorption near the edge.", "The shift exceeds the gap that it corrects, so the strength of the absorption near the edge is uncertain. Where that absorption is strong, the index is uncertain too, even at long wavelengths. In a magnet one shift for all transitions is crude, and those within an ion's own shell, which colour many such crystals, are missing. With Pa, spin–orbit coupling could lower the edge by anything from almost nothing to about 1.2 eV, and no value from this spectrum is corrected for that. If p, d or f levels of Pa form a band edge, spin–orbit coupling mixes them, which can brighten a weak or forbidden transition, though not one that parity forbids. r²SCAN+rVV10 misplaces the f levels of Pa, so the transitions from or to them are unreliable.", "The remaining notes are on the crystal's structure and ground state.", "The ground state's moments on protactinium are the spins alone, without the orbital moments that spin–orbit coupling brings. The real moments on protactinium, and their order, may be quite different, or they may vanish."]}, "run_times": {"this_property": ["HSE06 single point with band energies, 2 runs (12 atoms, 3×3×3 k-mesh, bands at 6 k-points, spin-polarised): 9.1 to 11 min each on 16 vCPUs (Intel Xeon).", "PBEsol+U single point, 2 runs (12 atoms, 8 k-points, spin-polarised): 24 s to 3.4 min each on 4 vCPUs (Intel Xeon).", "PBEsol+U search for the lowest filling of the orbitals (12 atoms, 8 k-points, spin-polarised, light settings): 5.4 min on 4 vCPUs (Intel Xeon).", "r²SCAN+rVV10 single point with independent-particle optics, 2 runs (12 atoms, 5×5×5 k-mesh, spin-polarised): 79 s (1 k-point for the optics, 43 empty bands) and 24 min (81 empty bands, k·p interpolation between the k-points) on 16 vCPUs (Intel Xeon).", "Together these used 13 vCPU-hours."]}}